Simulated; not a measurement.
{"formula": "MnPaP2N6", "space_group": "C2/c", "property": "band gap", "method": {"name": "HSE06, without phonons or spin–orbit coupling, but for the values that name the coupling", "program": "dft", "known_error": "In our tests on 44 magnetic insulators of 3d metals, HSE06 missed the measured gap, mostly an edge of absorption, by 0.7 eV on average, and was usually too wide."}, "notes": ["That is with the moments along c, and is only an estimate, since a magnet's band edges may be other states in the two methods.", "Coordinates of k are in the reciprocal axes of the conventional cell.", "The remaining notes are on the crystal's structure and ground state.", "Few compounds of Pa have been made, so a missing competing phase is likelier than usual.", "r²SCAN can choose the wrong magnetic order, or give one to a crystal that really has none."], "values": {"band_gap_eV": 2.21, "gap_type": "indirect", "valence_top_at": "zone-boundary point k = (1, 0, −0.5)", "conduction_bottom_at": "Γ", "least_direct_gap_eV": 2.35, "least_direct_gap_at": "zone-boundary point k = (1, 0, −0.5)", "band_gap_with_spin_orbit_eV": 2.2}, "structure": {"cell": {"a": 9.848, "b": 8.957, "c": 5.188, "beta": 107.22}, "sites": [["Mn", "4e", 0, 0.092, 0.25], ["Pa", "4e", 0, 0.6947, 0.25], ["P", "8f", 0.2133, 0.4095, 0.2796], ["N", "8f", 0.1147, 0.0956, 0.6297], ["N", "8f", 0.132, 0.258, 0.1562], ["N", "8f", 0.1498, 0.47, 0.5225]], "relaxed_in": "r²SCAN", "starting_structure": "a calculated one from the Alexandria database"}, "ground_state": {"method": "r²SCAN", "program": "dft", "energy_above_hull_meV_per_atom": 0, "band_gap_eV": 0.84, "band_gap_with_spin_orbit_eV": 0.83, "magnetic_order": "antiferromagnetic"}, "notes_on_the_results": {"notes": ["The gap with spin–orbit coupling is HSE06's, less the 0.01 eV that the coupling takes from the gap in r²SCAN on this structure."]}, "run_times": {"this_property": ["HSE06 single point with band energies (20 atoms, 36 k-points, bands at 7 k-points, spin-polarised): 3.4 min on 16 vCPUs (AMD EPYC)."]}}